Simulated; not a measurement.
{"formula": "Y2PdCu", "space_group": "P2_1/m", "property": "optical response and colour of a metal", "method": {"name": "r²SCAN", "program": "dft", "known_error": "In our tests on 21 metals, its reflectance near 633 nm missed the measured one by 4 percentage points in the median, but by 19 to 28 in copper, TiN and AuAl₂, and in an earlier test by 38 in VN."}, "notes": ["The spectrum is that of independent particles, without local fields or spin–orbit coupling. The free electrons' damping isn't calculated, but taken as 0.1 eV. The transitions between bands are smeared by 0.1 eV, and their lifetimes, which would smooth peaks and dips, are left out.", "A reflectance is a flat surface's at normal incidence, and the colour is that of its mirror reflection in daylight. They and ε are means over polarisations. The film is free-standing and has that mean ε, and the sunlight is AM1.5G. The sphere is far smaller than the wavelength, and a value for a range is a mean over photon energy. The dip is the lowest clear local minimum from 390 to 750 nm, and its place is only rough.", "r²SCAN puts the filled d bands of Cu too high, so any transitions from them begin too low, in a true metal by some tenths of an eV.", "The lowest plasmon is taken as the first energy at which ε₁ rises through zero with an ε₂ under 2, or under 5 if that zero is sharp. The strongest peak of energy loss can lie far higher. Over 8 eV ε₁ often grazes zero, so the plasmon can be many eV wide, and another zero could have counted. Its energy hasn't been tested against measurement."], "caution": "The crystal's structure or ground state is in some doubt; see the notes after the results.", "values": {"unscreened_plasma_energy_of_free_electrons_eV": 3.86, "least_unscreened_plasma_energy_over_polarisations_eV": 3.02, "polarisation_of_plasmon_and_onset": "in the direction in which the crystal conducts best", "lowest_plasmon_eV": 12.16, "interband_onset_eV": null, "reflectance_percent": {"450 nm": 41, "550 nm": 53, "633 nm": 56, "650 nm": 57}, "permittivity_at_633_nm": {"ε1": -5.5, "ε2": 12}, "dip_in_reflectance": {"wavelength_nm": 400, "reflectance_percent": 37}, "interband_ε2": {"0.5 eV": 51, "0.75 eV": 54, "1 eV": 35, "1.25 eV": 26, "1.5 eV": 20, "2 eV": 12, "3 eV": 7.2, "5 eV": 5.9}, "plasmonic_quality_−ε1/ε2_at_633_nm": 0.46, "colour_CIELAB": {"L*": 78, "a*": -2, "b*": 12, "C*": 12}, "sunlight_absorbed_by_an_opaque_piece_percent": 39, "daylight_through_a_10_nm_film_percent": 38, "width_of_hyperbolic_range_eV": 0.0, "absorption_of_a_small_sphere_in_water_um2_per_um3": {"400 to 700 nm": 27, "700 to 1350 nm": 6.2}, "mean_interband_ε2_from_800_to_2500_nm": 37}, "structure": {"cell": {"a": 5.513, "b": 4.514, "c": 7.529, "beta": 110.07}, "sites": [["Y", "2e", 0.2227, 0.25, 0.4302], ["Y", "2e", 0.2232, 0.25, 0.9316], ["Pd", "2e", 0.6548, 0.25, 0.7871], ["Cu", "2e", 0.6532, 0.25, 0.29]], "relaxed_in": "r²SCAN", "starting_structure": "a calculated one from the Open Quantum Materials Database"}, "ground_state": {"method": "r²SCAN", "program": "dft", "energy_above_hull_meV_per_atom": 0, "magnetic_order": "none"}, "notes_on_the_results": {"notes": ["The free electrons' plasma energy is 3.86 eV (4.4 along b, 4.0 along c and 3.0 perpendicular to the bc plane). The plasmon is given for light polarised in the direction in which the crystal conducts best. That polarisation's ε₁ first rises through zero at 2.45 eV, but with an ε₂ of 6.2 that is too damped to count as a plasmon. The lowest zero that is sharp, or has little loss, is the plasmon at 12.16 eV.", "Up to 8 eV, the mean ε₂ of the transitions between bands has a local peak of 9.1 at 4.2 eV. For light polarised in the direction in which the crystal conducts best, the ε₂ of the transitions between bands is already over 1 at 0.3 eV, the lowest energy that is looked at, so no onset is given. A clear window, in which it stays under 1 just above the plasmon, is looked for only where the plasmon lies under 5 eV.", "At 633 nm, by axis, ε is −7.1 + 14i at 9° from a, −6.5 + 14i nearly perpendicular to the ab plane and −3.0 + 8.9i along b. Depending on the polarisation, the reflectance runs from 49 to 60%, a contrast of 11 points.", "The absorption of a small sphere of it in water has no strong, clear peak between 0.5 and 5 eV, but rises to 86 μm² per μm³ by 5 eV. The sphere's plasmon needs ε₁ near −3.5 and a small ε₂.", "From 2.45 eV to 3.57 eV, ε₁ is negative for one polarisation and positive for another, and that is the widest of several such stretches. But to count as hyperbolic it has to be larger in size than ε₂ in both, and no such range is 0.05 eV wide. Within that stretch it comes nearest at 2.79 eV, where ε is −3.4 + 8.0i nearly perpendicular to the bc plane and 2.8 + 6.4i along b.", "The remaining notes are on the crystal's structure and ground state.", "Learned potentials relaxed some other structures of this formula and put them higher, and DFT didn't calculate them, so one may still be lower."]}, "run_times": {"this_property": ["r²SCAN single point with independent-particle optics (8 atoms, 324 k-points, 81 empty bands): 35 min on 4 vCPUs (AMD EPYC)."]}}